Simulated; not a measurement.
{"fragment": "Cl", "formula": "Cl", "covered_by": "F*, 14 in the cell, or 14.4 a nm²", "face": "CsCl-type RuSi(110)", "about": "Part of a network of reactions for the thermal atomic layer deposition of RuSi on itself. The slab was cut from the crystal at rev-vdW-DF2's lattice (a = 2.931 Å), and is 6.3 Å thick, with its lowest 50% of atoms held and Ru and Si outermost. In rev-vdW-DF2 it had the lowest surface energy of 8 endings of 5 low-index faces that aren't polar, each in its smallest cell, at chemical potentials midway between those of the film's equilibria with its two neighbouring solids. In rev-vdW-DF2's tests of this slab with Cl, CO and an adatom, a finer k-mesh than the energies' moved an energy of adsorption by up to 0.03 eV (1.5%), a wider cell (where the site was the same) by 0.02 eV (1.1%), and more held layers by 0.04 eV (2.2%), where the percentages are of those energies' mean size. The film is taken to be this form of the crystal, though it may grow in another, or be amorphous.", "method": "Plane-wave PAW DFT in our DFT code. rev-vdW-DF2 made the structures and vibrations, from starts that learned potentials proposed, and r²SCAN+rVV10, optB88-vdW and RPBE are single points on those structures. optB88-vdW is close kin to rev-vdW-DF2, so their agreement shows little. RPBE has no dispersion, so it binds large fragments too weakly, to the slab and to each other. A star marks what is adsorbed. Energies are electronic, with no zero-point energy unless they say so. PET-MAD ran with D3 dispersion. The slab is Ru32Si32, with its lowest 32 atoms held, in a cell of 0.97 nm² by 22.5 Å, with a dipole correction. Its k-mesh is 2×2 shifted for structures and 3×3 for energies, which are extrapolated from a Gaussian smearing of 0.2 eV. Each energy had a search for lower electronic states. rev-vdW-DF2's also tested for a magnet, and the other methods have spin only where it found one. In a bond or a structure the slab's atoms are marked (s) and the layer's (l), and z is from the slab's highest atom under the layer alone. Atoms count as bonded within 1.22 times the sum of their covalent radii plus 0.1 Å, and hollows of different stacking aren't told apart. Wavenumbers are with the slab held still, so by the reduced mass the stretch of a bond to one of its atoms is too low, by up to about half where that atom is much the lighter. The layer is held still too, so the stretch of a heavy atom's bond to one of its light atoms can be several times too low. The layer's copies are spectators, and whatever the equation names is added to them. Every structure has that same count, which stay whole on the slab but are arranged anew, and its energy is taken against the layer alone, as its own search arranged it, which needn't be the lowest way. What is added can squeeze the spectators into the rest of a small cell, which can cost more than on a wide face at this coverage. Only a metal atom that is added, bare or in a complex, may bond to spectators, and not if one of its ligands is their like. Any other bond to one counts as another species, and so as another step. Whether such a layer would form, or last at a process's temperature, isn't tested here.", "the_layer_alone_in_rev-vdW-DF2": {"copies_by_their_bonds": {"F to 1 Si": 8, "F to 1 Ru and 1 Si": 6}, "it_rebuilds_the_face": "It moves atoms of the slab by up to about 1.8 Å."}, "known_errors": ["Against 9 binding energies of H, O and small molecules on Ru, Rh and Ir, derived from measurements, the mean absolute error was 0.33 eV (29% of the mean size) in rev-vdW-DF2, 0.49 (43%) in r²SCAN+rVV10, 0.33 (29%) in optB88-vdW and 0.29 (25%) in RPBE. In rev-vdW-DF2, all of them were too strong. RPBE's error is mostly that of NH₃ and two alkanes, which it binds too weakly or not at all. In rev-vdW-DF2, 7 differences between them of over 0.2 eV (0.61 on average) were 25% off, and 100% had the right sign. So rev-vdW-DF2 missed our pass mark (0.2 eV and 25%, with differences under 50% off and 85% right in sign). Trends between faces are barely tested. No measured case had a halogen, a precursor or a large ligand, or was on Mo or a compound.", "That check is of clean faces. Among spectators only two values were checked, water's binding among O on Ru and CO's barrier to burning among O on Rh (with 0.44 of a layer, against the measured 0.5), and the mean absolute error was 0.18 eV (20% of the mean size) in rev-vdW-DF2, 0.33 (37%) in r²SCAN+rVV10, 0.18 (21%) in optB88-vdW and 0.27 (30%) in RPBE. These are too few for a pass.", "A lower arrangement may exist. A fragment that is no step's reactant has seldom had such a start.", "Of 161 random states and tops on covered faces, a search twice as long from another seed found one lower by over 0.1 eV for 29 (18%), by 1.12 eV at most, and only a higher one for 25. It found one for 1 of the 2 that had none.", "In 14 random cases with no spin in the narrower cells, VASP's r²SCAN+rVV10 gave the saddles' heights over their two ends within 0.008 eV of this program's on average (1.0% of their mean size), and 0.04 eV at worst."], "search": "The learned potential PET-MAD relaxed 128 starts, and then 64 changes to the lowest. Some were set aside, as one of the slab's atoms left its site (15 starts); a spectator rose out of contact with the slab (1 start). Another learned potential relaxed the lowest again. DFT relaxed 4 of the proposed structures.", "reaction": "Cl(g) → Cl*", "its_energy_eV": {"covered": {"rev-vdW-DF2": -2.15, "r²SCAN+rVV10": -2.12, "optB88-vdW": -2.15, "RPBE": -1.14, "range": "1.01 eV, 53% of their mean size (0.03 eV without RPBE)", "signs": "agree"}, "clean": {"rev-vdW-DF2": -3.04, "r²SCAN+rVV10": -3.07, "optB88-vdW": -2.99, "RPBE": -2.52}}, "rise_from_the_clean_face_eV": {"r²SCAN+rVV10": 0.95, "optB88-vdW": 0.84, "RPBE": 1.38, "signs": "agree"}, "in_rev-vdW-DF2": {"bonded": "Cl to 2 Ru", "bonded_on_the_clean_face": "Cl to 2 Ru", "bonds_to_the_slab_Å": {"Cl1–Ru(s)": [2.37, 2.4]}, "bader_charge_e": -0.32, "work_function_eV": {"the_layer_alone": 6.89, "with_it": 6.73}, "wavenumbers_cm-1": "182 263 287", "to_the_nearest_spectators_Å": ["Cl1–F(l) 2.79", "Cl1–F(l) 2.80", "Cl1–F(l) 2.87"], "structure_Å": "Cl1 0.00 0.00 0.45; Ru(s) -0.79 -0.99 -1.56; Ru(s) 1.31 1.04 -1.28; F(l) -0.10 -2.55 1.57; F(l) -1.78 2.08 -0.13; F(l) 0.40 2.54 1.72"}, "doubts": ["Some of these results are doubtful; see the notes after them."], "notes_on_the_results": {"doubts": ["Cl*, with the layer, moves an atom of the slab by about 2.2 Å, so it doesn't simply lie on the face as that was cut.", "In rev-vdW-DF2 1 of 4 starts of Cl* didn't stay as they were. The lowest of those moved an atom of the surface by 2.4 Å, 0.41 eV below the given state, which may be short-lived.", "The layer itself may not last. In rev-vdW-DF2 a structure of it in which one of the slab's atoms left its site lay 0.85 eV lower, and was set aside."]}, "run_times": ["a search for a fragment's layers with the learned potential PET-MAD (84 atoms): 1,757 s on 16 vCPUs (AMD EPYC).", "anneals by molecular dynamics, and relaxations with a learned potential, and not DFT (78 atoms): 114 s on one shared H100.", "relaxations with a learned potential, and not DFT, 2 runs (78 to 79 atoms): 2 s each on one shared H100.", "rev-vdW-DF2 relaxation of a slab in our DFT code, 9 runs (78 to 79 atoms): 59 to 201 s each on 16 vCPUs (AMD EPYC, Intel Xeon).", "rev-vdW-DF2 single point on a slab in our DFT code, with a search for lower electronic states, 5 runs (78 to 79 atoms): 32 to 368 s each on 16 vCPUs (AMD EPYC, Intel Xeon).", "a search for a fragment's poses with the learned potential PET-MAD (65 atoms): 47 s on 16 vCPUs (AMD EPYC).", "a search for a fragment's poses among spectators with the learned potential PET-MAD (79 atoms): 663 s on 16 vCPUs (AMD EPYC).", "r²SCAN+rVV10 single point on a slab in our DFT code, with a search for lower electronic states, 3 runs (78 to 79 atoms): 143 to 210 s each on 16 vCPUs (AMD EPYC, Intel Xeon).", "optB88-vdW single point on a slab in our DFT code, with a search for lower electronic states, 3 runs (78 to 79 atoms): 31 to 43 s each on 16 vCPUs (AMD EPYC).", "RPBE single point on a slab in our DFT code, with a search for lower electronic states, 3 runs (78 to 79 atoms): 21 to 52 s each on 16 vCPUs (AMD EPYC, Intel Xeon).", "rev-vdW-DF2 force constants of an adsorbate by finite differences in our DFT code (79 atoms): 333 s on 16 vCPUs (Intel Xeon)."]}